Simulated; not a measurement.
{"formula": "Ti2Co5SiB2", "space_group": "P4/mbm", "property": "relaxed structure and formation energy", "method": {"name": "r²SCAN", "program": "dft", "known_error": "On magnetic metals in our tests, it missed measured formation enthalpies by 0.08 eV per atom and volumes by 2% on average. Its competing phases and elements may have used any of our builds. Put on one zero, their energies agreed within 0.13 meV per atom in nine of ten, but about one magnetic run in fifty ended in another state."}, "notes": ["A learned potential took the relaxation's first steps, and DFT finished it. No distortion of lower symmetry was looked for, except any that an order of spins or orbitals brings, so the crystal may be unstable against one.", "The hull is built from a list of measured and predicted phases of these elements, in the same method. Most of those were relaxed by a learned potential and then loosely by DFT, which in a few left the potential's cell as it was.", "In our tests the cohesive energies of 22 transition metals missed by 0.4 eV per atom on average, and a compound carries its elements' errors in proportion.", "The states at the Fermi level are averaged over about 0.1 eV.", "A label such as Co1 counts that element's sites, in the structure's order.", "Our list of phases has no other structure of this formula, so none was compared.", "r²SCAN puts the magnetic metals Cr, Fe and Co too low in energy beside many of their compounds, so one that has been made can seem unstable, most of all where that element is among its competing phases. In our tests, the formation energies of CoSb, Co₂P, Zr₂Co, HfCo₂, FeGe, FeSi and Cr₃Si lay about 0.1 to 0.2 eV per atom above measured ones, but those of Pt's alloys with Cr or Fe (CrPt₃, FePt, FePt₃ and Fe₃Pt) lay about as far below.", "r²SCAN can give a metal moments that are too large, or that the real one lacks, and can choose the wrong order."], "values": {"formation_energy_eV_per_atom": -0.554, "energy_above_hull_meV_per_atom": 55, "cohesive_energy_eV_per_atom": 5.56, "band_gap_eV": 0.0, "states_at_fermi_level_per_eV_per_atom": 0.41, "unenhanced_sommerfeld_coefficient_mJ_per_K2_per_mol_of_atoms": 0.97, "density_g_per_cm3": 7.16, "volume_Å3_per_atom": 10.21, "magnetic_order": "ferromagnetic", "kind_of_order_is_decided_in_this_method": true, "net_moment_μB_per_formula_unit": 3.0, "dimensions_of_bonding": 3, "is_polar": false, "nearest_neighbours_Å": {"Co–B": 2.04, "Co–Si": 2.37, "Ti–B": 2.43}, "neighbours": {"Ti": "3 B (1 at 2.43 and 2 at 2.58 Å), 10 Co (2 at 2.55, 4 at 2.62 and 4 at 2.67 Å) and 2 Ti at 2.82 Å", "Co1": "4 B at 2.04 Å, 4 Co at 2.50 Å and 4 Ti at 2.55 Å", "Co2": "2 B at 2.04 Å (88° apart), 2 Si at 2.37 Å, 4 Co (1 at 2.50, 1 at 2.63 and 2 at 2.70 Å) and 4 Ti (2 at 2.62 and 2 at 2.67 Å)", "Si": "8 Co at 2.37 Å [cube]", "B": "6 Co at 2.04 Å and 3 Ti (1 at 2.43 and 2 at 2.58 Å)"}, "shortest_distances_of_other_pairs_Å": {"Si–Si": 2.82, "Ti–Si": 3.14}, "lowest_mixture_of_other_formulas": [{"formula": "Co2TiSi", "space_group": "Fm-3m", "share_of_atoms": 0.4, "formation_energy_eV_per_atom": -0.685, "structure_is_from": "the Materials Project"}, {"formula": "TiB2", "space_group": "P6/mmm", "share_of_atoms": 0.3, "formation_energy_eV_per_atom": -1.115, "structure_is_from": "the Materials Project"}, {"formula": "Co", "share_of_atoms": 0.3}], "energy_above_that_mixture_meV_per_atom": 55}, "structure": {"cell": {"a": 8.508, "c": 2.821}, "sites": [["Ti", "4g", 0.1763, 0.6763, 0], ["Co", "2c", 0, 0.5, 0.5], ["Co", "8j", 0.0672, 0.2141, 0.5], ["Si", "2a", 0, 0, 0], ["B", "4g", 0.3779, 0.8779, 0]], "relaxed_in": "r²SCAN", "before_relaxation": {"source": "a calculated one from the Alexandria database", "space_group": "P4/mbm", "cell": {"a": 8.354, "c": 2.973}, "sites": [["Ti", "4g", 0.1754, 0.6754, 0], ["Co", "2c", 0, 0.5, 0.5], ["Co", "8j", 0.0692, 0.2154, 0.5], ["Si", "2a", 0, 0, 0], ["B", "4g", 0.3785, 0.8785, 0]]}}, "notes_on_the_results": {"notes": ["The formation energy is relative to ω-Ti (lower in r²SCAN than its usual form), ferromagnetic fcc Co (lower in r²SCAN than its usual form), diamond Si and α-rhombohedral B."]}, "run_times": {"relaxation_and_ground_state": ["The learned potential PET-OMat, first guess at the structure, which DFT may not use (20 atoms): 9 s on 4 vCPUs (Intel Xeon).", "r²SCAN single point, 4 runs (20 atoms): from 12 s (144 k-points, light settings) to 39 s (144 k-points, spin-polarised, light settings) on 4 vCPUs, summing to 97 s.", "r²SCAN single point, 13 runs (spin-polarised): from 10 s (20 atoms, 144 k-points, light settings) to 88 s (80 atoms, 96 k-points) on 16 vCPUs, summing to 7.2 min.", "r²SCAN relaxation, 4 runs (spin-polarised): from 36 s (20 atoms, 162 k-points, 6 steps) to 2.5 min (80 atoms, 54 k-points, 7 steps) on 16 vCPUs (AMD EPYC), summing to 4.9 min.", "r²SCAN single point with band energies, 2 runs (20 atoms, 384 k-points, spin-polarised): 17 s (bands at 22 k-points) and 45 s (bands at 133 k-points) on 16 vCPUs (Intel Xeon).", "Together these used 3.6 vCPU-hours."]}}